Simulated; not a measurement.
{"material": "amorphous SiO₂/largely crystalline HfO₂ with an oxide layer of 75% Nd and 25% Mo", "family": "dipole layers between amorphous silica and largely crystalline hafnia", "design": {"dopant": "Nd", "codopant": "Mo", "share": 25}, "added_cations_1e14_per_cm2": {"Mo": 1.81, "Nd": 5.44}, "method": "Learned potentials made this structure. NEP89 quenched the two films, and PET-MAD relaxed them, and then, with every mass set to 25 u, melted the middle of the stack at 5000 K, held it at 3200 K for 4.5 ps, cooled it to 1400 K in 9 ps and then to 100 K, and relaxed it. r²SCAN in our DFT code at 500 eV (PAW, Γ point, dipole correction) then relaxed it for up to 12 steps, towards 0.12 eV/Å. Atoms tagged 0 stayed where the potentials put them, and those tagged 2 moved as one body. The undoped stacks' and crystalline oxides' values were calculated beforehand in our DFT code, with the same PAW files. A threshold shift is the vacuum step of a blank, which is the same stack with a layer of HfO₂, less this stack's. The learned potential is poor for open 4f shells, so it melted La in place of Nd, and only the DFT relaxation tells the two apart. There Nd is trivalent, with its 4f electrons held in the core, so their levels are left out of the gap.", "check_against_measurements": "This method missed its check: for six elements, differences between mean shifts were 0.32 V off, where 0.25 was allowed and predicting no change gives 0.44. That supports a large change's direction, and not its size. The other quantities are unchecked. No measured shift was compared for Mo. No measured shift was compared for Nd.", "limits": "There is no silicon channel, gate metal or fixed charge, and the layer was put at the interface by hand. The potentials have no explicit long-range electrostatics. PET-MAD's energies favour large dipoles more than r²SCAN's do, so it probably exaggerates differences between layers. The slab's free faces can set its gap. The melt's height is fixed by an assumed volume for each oxide, which the added thickness mostly repeats.", "note": "This is one small glass. Its step scatters from glass to glass by 0.6 to 1.2 V, depending on the layer, so only the mean of many is a prediction. A state's shares are as our DFT code divides it among the atoms, and another division would give other shares.", "caution": "Some of these results are doubtful; see the notes after them.", "zero_of_the_shifts": "The blank only adds HfO₂ to HfO₂, which should shift nothing, yet its vacuum step lies 0.26 ± 0.05 V from that of the stack with no layer, for an unknown cause. So the zero of these shifts is unsure by about that much, and those from the blank were mostly more negative than the measured ones.", "threshold_shift_of_all_cells_V": {"mean": -0.444, "standard_error": 0.076, "cells": 126, "mean_from_the_stack_with_no_layer": -0.181}, "r2SCAN": {"vacuum_step_hafnia_less_silica_eV": -0.614, "slab_gap_eV": 2.17, "highest_filled_state_shares": {"O": 0.94, "Si": 0.0, "Hf": 0.04, "Nd": 0.02, "Mo": 0.0}, "lowest_empty_state_shares": {"O": 0.37, "Si": 0.0, "Hf": 0.02, "Nd": 0.03, "Mo": 0.58}, "threshold_shift_V": -0.557, "largest_force_left_eV_per_angstrom": 0.098, "dopants": {"Mo": {"effective_coordination_number": 4.13, "oxygen_bond_angstrom": 1.8, "share_of_its_oxygens_on_Si": 0.11, "share_of_its_oxygens_on_Hf": 0.33}, "Nd": {"effective_coordination_number": 5.22, "oxygen_bond_angstrom": 2.364, "share_of_its_oxygens_on_Si": 0.38, "share_of_its_oxygens_on_Hf": 0.38}}, "Si_O_Si_bridges": 46, "oxygens_on_one_Si": 5, "O_O_bonds": 0}, "structure_from_the_learned_potentials": {"cell_angstrom": [10.5, 10.5, 30.0], "elements": "O O O O O Si Si O O O O O O O Si O O Si O O O Si Si Si Si O O Si O O O Si O Si O O O O O O O Si O O O Si O Si O O Si Si O O Si O Si O O Si Si O O O Si O Si O O Si O Si Hf Hf Hf Hf Hf O O O O Hf O O Hf O Hf Hf Hf O O O O Hf O Hf O O O O O O O O O O O O O O O Hf Hf O Hf O Hf O O O Hf O Hf O O O O Hf O Hf O Hf Hf Hf O O O O O O O O O Hf O O O O Nd Nd O Mo O O O O Nd Mo O O Nd O O Nd O Nd O", "tags": "11101111001111100001111010001011000001101101100001000001001011000110000121212121212221212211122211122221221121121221221211112211111121221221221111111111111111111111111", "positions_angstrom": [[3.808, 9.433, 13.098], [2.559, 9.048, 10.855], [2.271, 4.908, 10.177], [6.349, 4.383, 5.902], [6.94, 8.958, 9.494], [5.313, 8.767, 12.826], [1.863, 5.091, 11.752], [5.029, 7.425, 11.918], [3.03, 7.819, 6.254], [0.044, 4.913, 8.633], [0.076, 0.175, 10.207], [8.38, 4.751, 11.417], [8.85, 9.803, 12.092], [5.864, 5.022, 11.577], [2.554, 9.91, 12.208], [4.617, 9.996, 6.423], [5.6, 1.878, 5.908], [1.66, 4.864, 8.689], [2.139, 3.711, 7.657], [1.282, 6.518, 12.144], [7.563, 7.356, 11.558], [7.071, 3.868, 11.424], [2.517, 9.462, 9.311], [7.954, 4.515, 6.166], [6.14, 6.556, 11.105], [3.749, 8.804, 8.603], [10.024, 2.492, 7.588], [2.183, 3.877, 6.036], [6.663, 2.968, 10.083], [4.959, 3.397, 7.982], [0.983, 9.942, 12.691], [0.049, 2.837, 11.129], [3.728, 3.622, 5.606], [8.817, 10.15, 6.302], [9.662, 0.844, 5.571], [1.021, 2.878, 5.44], [1.15, 9.013, 8.601], [6.87, 2.942, 12.742], [6.225, 6.524, 9.481], [2.187, 6.271, 8.094], [0.447, 4.168, 11.959], [2.771, 1.642, 10.314], [5.723, 0.973, 8.381], [9.3, 8.552, 10.052], [2.713, 0.566, 9.142], [6.803, 7.678, 8.453], [1.872, 5.429, 5.627], [10.202, 9.527, 9.085], [5.679, 7.827, 7.284], [1.437, 2.504, 10.328], [5.149, 3.364, 6.354], [10.038, 2.383, 5.96], [9.385, 9.998, 7.804], [8.171, 4.303, 7.782], [5.798, 0.552, 6.799], [4.204, 2.402, 10.24], [9.48, 3.697, 8.53], [8.848, 3.365, 5.42], [10.136, 1.671, 12.185], [4.233, 8.568, 7.089], [7.787, 8.931, 10.949], [9.422, 2.968, 9.977], [7.244, 10.468, 6.419], [8.555, 5.945, 5.65], [9.135, 7.288, 6.369], [3.004, 4.415, 12.653], [5.461, 2.409, 9.154], [8.223, 7.359, 7.728], [0.26, 7.228, 6.547], [1.817, 6.752, 6.582], [8.934, 8.699, 5.568], [10.248, 0.092, 11.801], [0.987, 1.34, 24.144], [4.984, 5.046, 20.542], [3.581, 3.09, 23.059], [0.011, 8.264, 20.348], [8.83, 6.59, 23.035], [1.125, 3.064, 20.74], [2.465, 4.839, 22.763], [9.098, 6.55, 20.904], [7.71, 4.841, 22.751], [5.159, 1.194, 20.453], [4.952, 3.094, 24.532], [7.394, 10.084, 24.569], [6.246, 1.338, 24.155], [1.318, 4.565, 18.726], [3.582, 6.592, 23.056], [5.156, 8.359, 20.467], [8.828, 10.09, 23.034], [2.139, 3.088, 24.58], [6.326, 6.607, 20.733], [1.108, 6.525, 20.311], [3.987, 8.595, 18.839], [6.247, 4.84, 24.152], [10.196, 3.09, 24.51], [0.991, 4.838, 24.146], [3.804, 10.086, 20.925], [3.84, 6.672, 20.942], [7.761, 3.378, 16.784], [4.992, 1.346, 22.573], [4.992, 8.34, 22.572], [7.395, 6.59, 24.566], [2.137, 6.59, 24.572], [6.648, 1.712, 19.219], [7.711, 8.339, 22.748], [10.239, 1.343, 22.554], [9.158, 1.285, 18.79], [9.012, 3.093, 20.768], [10.239, 8.344, 22.556], [6.529, 4.504, 19.266], [9.082, 10.064, 20.78], [6.248, 8.338, 24.15], [8.082, 3.059, 18.929], [7.395, 3.091, 24.568], [0.991, 8.341, 24.143], [3.373, 2.945, 17.136], [3.58, 10.093, 23.055], [4.951, 10.093, 24.527], [3.775, 4.865, 18.959], [2.136, 10.091, 24.576], [2.238, 6.502, 18.342], [1.021, 6.434, 16.862], [7.868, 10.024, 19.019], [1.382, 8.415, 18.738], [10.198, 6.591, 24.51], [4.951, 6.592, 24.532], [9.122, 7.72, 14.545], [7.701, 6.546, 19.283], [5.822, 3.63, 14.984], [2.556, 3.047, 19.229], [2.916, 0.981, 11.819], [0.018, 4.836, 20.356], [8.828, 3.091, 23.036], [10.484, 1.28, 20.393], [2.463, 1.342, 22.76], [10.239, 4.838, 22.558], [7.633, 9.724, 16.96], [2.466, 8.344, 22.762], [4.989, 4.845, 22.573], [6.371, 10.077, 20.554], [10.195, 10.096, 24.509], [7.71, 1.34, 22.757], [4.053, 3.08, 20.847], [2.518, 10.056, 19.172], [9.08, 8.173, 18.861], [8.695, 4.631, 14.514], [7.047, 6.393, 17.259], [3.921, 6.605, 17.0], [4.46, 2.87, 13.045], [9.409, 6.521, 16.462], [5.903, 8.613, 14.34], [3.711, 1.265, 16.458], [6.556, 8.31, 18.931], [2.824, 10.301, 16.952], [6.442, 9.607, 11.961], [8.28, 1.694, 14.685], [9.566, 6.305, 12.583], [7.632, 3.277, 14.971], [3.92, 1.208, 18.905], [1.412, 1.349, 18.891], [5.246, 4.77, 17.087], [1.094, 10.044, 20.662], [3.362, 1.578, 14.75], [5.349, 8.456, 16.876], [9.108, 4.971, 18.798], [7.991, 9.694, 14.675], [5.371, 0.764, 16.414]]}, "structure_after_r2SCAN": {"cell_angstrom": [10.5, 10.5, 30.0], "elements": "O O O O O Si Si O O O O O O O Si O O Si O O O Si Si Si Si O O Si O O O Si O Si O O O O O O O Si O O O Si O Si O O Si Si O O Si O Si O O Si Si O O O Si O Si O O Si O Si Hf Hf Hf Hf Hf O O O O Hf O O Hf O Hf Hf Hf O O O O Hf O Hf O O O O O O O O O O O O O O O Hf Hf O Hf O Hf O O O Hf O Hf O O O O Hf O Hf O Hf Hf Hf O O O O O O O O O Hf O O O O Nd Nd O Mo O O O O Nd Mo O O Nd O O Nd O Nd O", "tags": "11101111001111100001111010001011000001101101100001000001001011000110000121212121212221212211122211122221221121121221221211112211111121221221221111111111111111111111111", "positions_angstrom": [[3.802, 9.37, 13.026], [2.519, 9.043, 10.834], [2.266, 4.9, 10.174], [6.349, 4.383, 5.902], [6.918, 8.941, 9.506], [5.259, 8.646, 12.72], [1.841, 5.103, 11.749], [4.98, 7.384, 11.722], [3.03, 7.819, 6.254], [0.044, 4.913, 8.633], [0.062, 0.172, 10.205], [8.337, 4.687, 11.341], [8.842, 9.784, 12.063], [5.828, 4.974, 11.509], [2.532, 9.894, 12.192], [4.617, 9.996, 6.423], [5.6, 1.878, 5.908], [1.66, 4.864, 8.689], [2.139, 3.711, 7.657], [1.23, 6.524, 12.109], [7.562, 7.291, 11.507], [7.027, 3.826, 11.354], [2.512, 9.46, 9.298], [7.954, 4.515, 6.166], [6.142, 6.492, 11.024], [3.749, 8.804, 8.603], [10.024, 2.492, 7.588], [2.183, 3.877, 6.036], [6.672, 2.927, 10.017], [4.959, 3.397, 7.982], [0.972, 9.952, 12.684], [0.035, 2.829, 11.115], [3.728, 3.622, 5.606], [8.817, 10.15, 6.302], [9.662, 0.844, 5.571], [1.021, 2.878, 5.44], [1.15, 9.013, 8.601], [6.78, 2.848, 12.623], [6.266, 6.46, 9.409], [2.187, 6.271, 8.094], [0.418, 4.171, 11.927], [2.747, 1.629, 10.262], [5.723, 0.973, 8.381], [9.29, 8.538, 10.029], [2.695, 0.562, 9.087], [6.803, 7.678, 8.453], [1.872, 5.429, 5.627], [10.202, 9.527, 9.085], [5.679, 7.827, 7.284], [1.426, 2.5, 10.313], [5.149, 3.364, 6.354], [10.038, 2.383, 5.96], [9.385, 9.998, 7.804], [8.171, 4.303, 7.782], [5.798, 0.552, 6.799], [4.186, 2.393, 10.216], [9.48, 3.697, 8.53], [8.848, 3.365, 5.42], [10.121, 1.671, 12.175], [4.233, 8.568, 7.089], [7.798, 8.882, 10.942], [9.42, 2.937, 9.953], [7.244, 10.468, 6.419], [8.555, 5.945, 5.65], [9.135, 7.288, 6.369], [2.961, 4.416, 12.652], [5.443, 2.397, 9.138], [8.223, 7.359, 7.728], [0.26, 7.228, 6.547], [1.817, 6.752, 6.582], [8.934, 8.699, 5.568], [10.235, 0.093, 11.801], [0.681, 1.02, 23.73], [4.661, 4.745, 20.141], [3.276, 2.771, 22.645], [-0.266, 7.929, 19.934], [8.524, 6.27, 22.622], [0.833, 2.755, 20.341], [2.159, 4.519, 22.349], [8.794, 6.223, 20.502], [7.404, 4.521, 22.337], [4.81, 0.882, 20.042], [4.647, 2.775, 24.118], [7.089, 9.765, 24.155], [5.941, 1.019, 23.741], [0.996, 4.223, 18.294], [3.277, 6.272, 22.642], [4.826, 8.06, 20.05], [8.522, 9.77, 22.621], [1.833, 2.768, 24.166], [5.999, 6.295, 20.356], [0.808, 6.186, 19.899], [3.745, 8.397, 18.376], [5.941, 4.52, 23.738], [9.891, 2.77, 24.097], [0.685, 4.518, 23.732], [3.472, 9.768, 20.512], [3.52, 6.379, 20.516], [7.49, 3.108, 16.47], [4.686, 1.027, 22.159], [4.686, 8.021, 22.158], [7.09, 6.27, 24.152], [1.832, 6.271, 24.158], [6.292, 1.48, 18.862], [7.405, 8.02, 22.334], [9.933, 1.024, 22.14], [8.827, 0.978, 18.419], [8.715, 2.795, 20.377], [9.934, 8.024, 22.142], [6.219, 4.229, 18.875], [8.786, 9.729, 20.391], [5.943, 8.018, 23.736], [7.761, 2.746, 18.56], [7.089, 2.772, 24.154], [0.685, 8.021, 23.729], [3.197, 2.659, 16.766], [3.274, 9.774, 22.641], [4.645, 9.774, 24.113], [3.452, 4.558, 18.565], [1.83, 9.771, 24.162], [1.946, 6.158, 17.885], [0.722, 6.108, 16.439], [7.575, 9.696, 18.682], [1.125, 8.067, 18.341], [9.892, 6.272, 24.096], [4.645, 6.272, 24.118], [8.944, 7.455, 14.355], [7.391, 6.222, 18.928], [5.589, 3.354, 14.76], [2.249, 2.744, 18.809], [2.912, 0.946, 11.748], [-0.28, 4.511, 19.945], [8.522, 2.771, 22.622], [10.186, 0.976, 19.988], [2.158, 1.023, 22.347], [9.934, 4.519, 22.144], [7.382, 9.43, 16.66], [2.16, 8.024, 22.348], [4.684, 4.525, 22.159], [6.045, 9.788, 20.143], [9.889, 9.776, 24.095], [7.405, 1.02, 22.343], [3.735, 2.761, 20.43], [2.193, 9.748, 18.726], [8.807, 7.825, 18.457], [8.535, 4.395, 14.308], [6.733, 6.106, 16.873], [3.666, 6.292, 16.632], [4.326, 2.769, 12.897], [9.07, 6.084, 16.151], [5.824, 8.311, 14.195], [3.441, 0.937, 16.118], [6.293, 7.981, 18.592], [2.316, 10.128, 16.512], [6.458, 9.524, 11.989], [8.06, 1.41, 14.45], [9.529, 6.207, 12.511], [7.431, 3.019, 14.657], [3.601, 0.878, 18.463], [1.085, 1.06, 18.486], [4.97, 4.478, 16.764], [0.78, 9.732, 20.224], [3.224, 1.363, 14.4], [5.184, 8.08, 16.539], [8.804, 4.664, 18.386], [7.847, 9.438, 14.49], [5.02, 0.194, 16.12]]}, "notes_on_the_results": {"known_limit": "Where our DFT code holds a lanthanide's 4f shell in the core, it uses pslibrary's PAW files with an added f projector. That projector was set by agreement with VASP, so a repeat in VASP isn't wholly independent. "}, "run_times": ["melt and quench of 2 cells with the learned potential PET-MAD, 64 runs (167 atoms): 3,159 to 6,174 s each on 4 vCPUs (AMD EPYC).", "r²SCAN relaxation in our DFT code, 128 runs (167 atoms): 173 to 892 s each on 16 vCPUs (AMD EPYC, Intel Xeon).", "HSE06 single point in our DFT code, 4 runs (167 atoms): 528 to 905 s each on 16 vCPUs (AMD EPYC)."]}